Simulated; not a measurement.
{"material": "amorphous Sn₆₁Ga₁₈In₁₂Zn₉ oxide", "family": "amorphous oxide semiconductors", "design": {"base": "Sn", "second": "Zn", "second_percent": 9, "third": "In", "third_percent": 12, "fourth": "Ga", "fourth_percent": 18}, "nominal_atomic_percent": {"Ga": 6.52, "In": 4.35, "O": 63.77, "Sn": 22.1, "Zn": 3.26}, "method": "One cell of this glass, which learned potentials quenched from the melt and DFT then relaxed. One cell's values scatter about the glass's. Springs kept the hot anions from pairing. So fast a quench leaves more disorder than a real glass has, and the composition may really crystallise or unmix. VASP then calculated the cells in r²SCAN+rVV10 at one k-point, without spin. A cell counts as relaxed if no force is over 0.15 eV/Å. A learned potential proposes how the ions follow a strain or a field, and directions in which it slides are pinned. That can leave one cell's modulus a fifth too high. The moduli are Voigt's averages, an upper bound. Neighbours are counted within 1.32 times the cation's usual distance to its three nearest anions, and their means are over the cations. The mean bond length averages each kind of bond's median. The formation energy is from the elements' crystals and molecules, whose runs had their own cutoff and k-meshes, with no correction. The electrons' responses are plain r²SCAN's. The spectrum is of independent electrons on a finer mesh, with the empty bands raised by HSE06's shift. Tauc's line is fitted where α is 30,000 to 200,000 per cm, and no gap is given where it ends well below the cells' lowest transitions. The index is at 633 nm, from ε∞ in a finite field, with that spectrum's dispersion.", "check_against_measurements": {"summary": "Against measurements on dense films and bulk glasses of oxides and oxynitrides, this method's mean error, and its root-mean-square error in a change, were: density 1% low and 5% (45 cases); Young's modulus 18% low and 21% (29 cases); index 1% high and 3% (34 cases); dielectric constant κ 3% low and 37% (76 cases); Tauc gap 13% low and 23% (31 cases, and 1 with no value). Over amorphous materials of all sorts, they were 1% high and 2% for 50 bond lengths, and 1% high and 13% for 53 coordination numbers. No formation energy or thermal conductivity was compared.", "properties": {"density": {"bar": "met", "least_change_taken_as_resolved": "12%"}, "Young's modulus": {"bar": "missed, with an error in a change of 21% (23% among films), against a bar of 11% and 64% for predicting no change", "least_change_taken_as_resolved": "26%"}, "refractive index": {"bar": "missed, with an error in a change of 4.1% among films, against a bar of 3.5% and 19% for predicting no change", "least_change_taken_as_resolved": "7%"}, "dielectric constant κ": {"bar": "missed, with an error in a change of 37% (45% among films), against a bar of 15% and 90% for predicting no change", "least_change_taken_as_resolved": "57%"}, "mean bond length": {"bar": "missed, with an error in a change of 2.7% among films, against a bar of 2% and 22% for predicting no change", "least_change_taken_as_resolved": "4%"}, "mean coordination number": {"bar": "missed, with an error in a change of 13% (15% among films), against a bar of 10% and 69% for predicting no change", "least_change_taken_as_resolved": "17%"}}}, "atoms_in_the_cell": {"Ga": 6, "In": 4, "O": 62, "Sn": 22, "Zn": 3}, "density_g_per_cm3": 6.433, "youngs_modulus_gpa": 132.393, "mean_coordination": 5.571, "mean_bond_length_angstrom": 2.056, "formation_energy_ev_per_atom": -1.781, "bulk_modulus_gpa": 105.25, "shear_modulus_gpa": 51.301, "failures": [], "structure_from_the_learned_potential": {"cubic_cell_side_angstrom": 10.68, "positions_angstrom": {"Ga": [[2.824, 7.164, 5.539], [4.001, 1.932, 7.59], [4.541, 9.742, 5.938], [9.699, 4.2, 5.466], [0.39, 4.713, 0.214], [5.334, 1.648, 10.045]], "In": [[6.133, 0.774, 2.038], [2.671, 2.31, 1.727], [6.644, 5.821, 5.765], [6.091, 7.534, 10.525]], "O": [[7.46, 7.974, 1.476], [4.587, 6.58, 6.169], [5.151, 9.441, 7.698], [4.924, 9.76, 2.615], [1.58, 5.854, 9.454], [6.168, 4.782, 7.534], [8.534, 1.041, 5.116], [10.392, 8.463, 0.907], [3.721, 3.979, 9.096], [9.677, 3.381, 0.5], [3.797, 3.376, 6.451], [0.461, 10.424, 5.184], [1.2, 1.44, 0.483], [7.582, 2.487, 2.163], [9.898, 6.286, 10.38], [0.209, 3.321, 6.533], [3.876, 0.814, 6.085], [5.737, 1.539, 4.059], [9.632, 0.363, 10.582], [6.5, 0.374, 0.024], [8.048, 0.086, 7.828], [10.404, 8.278, 8.569], [1.954, 9.64, 2.313], [8.988, 2.547, 8.491], [3.341, 8.877, 4.89], [4.508, 6.569, 9.321], [5.19, 4.786, 1.208], [0.911, 3.082, 2.828], [2.897, 1.268, 3.545], [7.493, 7.187, 7.161], [5.768, 1.803, 8.12], [4.915, 7.245, 1.833], [0.219, 5.758, 1.884], [1.819, 9.471, 10.229], [3.439, 3.909, 3.371], [8.59, 5.694, 5.065], [1.012, 7.83, 5.856], [0.419, 5.413, 4.76], [9.188, 8.924, 6.041], [0.243, 0.659, 7.896], [6.259, 9.264, 5.311], [0.798, 3.558, 9.348], [9.876, 5.836, 7.409], [7.349, 5.823, 9.982], [10.193, 0.516, 2.632], [7.935, 3.345, 6.2], [9.183, 3.341, 3.931], [2.369, 5.716, 6.871], [2.495, 7.099, 0.74], [2.445, 9.17, 7.517], [4.565, 1.884, 1.05], [9.53, 8.055, 3.555], [7.57, 8.512, 9.313], [6.176, 6.773, 3.965], [3.598, 1.039, 9.167], [2.204, 4.353, 1.033], [5.893, 4.203, 4.393], [4.55, 9.085, 10.577], [7.636, 10.146, 3.061], [6.635, 3.118, 10.06], [2.959, 6.377, 3.73], [8.131, 5.339, 2.145]], "Sn": [[9.763, 2.468, 2.271], [6.42, 8.557, 3.196], [9.221, 6.989, 1.767], [7.187, 9.164, 7.142], [1.555, 4.966, 3.176], [8.717, 6.864, 8.78], [4.028, 2.41, 4.681], [9.328, 10.126, 4.214], [0.502, 10.306, 1.042], [0.88, 4.76, 7.737], [7.354, 2.647, 4.371], [0.511, 9.494, 7.048], [3.509, 8.652, 1.592], [4.216, 5.266, 7.633], [3.492, 5.38, 10.577], [7.232, 4.322, 0.775], [10.531, 1.823, 9.556], [4.831, 5.517, 3.106], [9.951, 7.076, 5.326], [3.552, 9.721, 9.008], [0.911, 7.641, 10.131], [7.181, 3.179, 8.09]], "Zn": [[9.347, 1.385, 6.847], [8.015, 10.41, 9.765], [2.129, 10.299, 4.195]]}}, "structure_relaxed_by_dft": {"cubic_cell_side_angstrom": 10.648, "positions_angstrom": {"Ga": [[2.805, 7.114, 5.497], [3.947, 1.894, 7.58], [4.485, 9.661, 5.995], [9.64, 4.231, 5.405], [0.456, 4.737, 0.172], [5.33, 1.609, 10.009]], "In": [[6.078, 0.71, 2.032], [2.68, 2.335, 1.717], [6.59, 5.809, 5.739], [6.067, 7.589, 10.484]], "O": [[7.367, 7.94, 1.53], [4.566, 6.56, 6.156], [5.156, 9.422, 7.743], [4.97, 9.528, 2.618], [1.501, 5.844, 9.408], [6.151, 4.754, 7.517], [8.556, 1.078, 5.125], [10.297, 8.469, 0.898], [3.766, 4.045, 9.183], [9.688, 3.4, 0.467], [3.757, 3.36, 6.466], [0.51, 10.451, 5.208], [1.206, 1.452, 0.504], [7.583, 2.424, 2.126], [9.802, 6.283, 10.337], [0.198, 3.293, 6.44], [3.836, 0.784, 6.07], [5.725, 1.501, 4.058], [9.59, 0.419, 10.61], [6.448, 0.276, 0.023], [8.061, 0.177, 7.823], [10.329, 8.247, 8.484], [1.948, 9.586, 2.325], [9.038, 2.66, 8.434], [3.341, 8.828, 4.856], [4.463, 6.656, 9.256], [5.25, 4.511, 1.258], [0.917, 3.096, 2.807], [2.927, 1.258, 3.514], [7.467, 7.204, 7.104], [5.731, 1.778, 8.065], [4.687, 6.856, 1.532], [0.199, 5.763, 1.861], [1.701, 9.494, 10.11], [3.409, 3.908, 3.432], [8.523, 5.734, 4.998], [1.007, 7.825, 5.836], [0.41, 5.438, 4.734], [9.17, 8.949, 6.031], [0.301, 0.678, 7.907], [6.251, 9.245, 5.345], [0.897, 3.505, 9.293], [9.82, 5.784, 7.356], [7.261, 5.806, 9.95], [10.225, 0.522, 2.65], [7.902, 3.373, 6.141], [9.156, 3.361, 3.866], [2.355, 5.678, 6.84], [2.343, 7.135, 0.693], [2.486, 9.148, 7.476], [4.534, 1.787, 1.048], [9.427, 8.055, 3.561], [7.581, 8.5, 9.291], [6.048, 6.768, 3.914], [3.572, 1.023, 9.169], [2.254, 4.404, 1.06], [5.89, 4.155, 4.38], [4.452, 9.048, 0.002], [7.662, 10.186, 3.078], [6.704, 3.012, 10.008], [2.952, 6.411, 3.646], [8.085, 5.322, 2.13]], "Sn": [[9.756, 2.453, 2.229], [6.553, 8.567, 3.343], [9.165, 6.97, 1.755], [7.2, 9.204, 7.171], [1.538, 4.986, 3.145], [8.635, 6.798, 8.727], [4.023, 2.385, 4.694], [9.362, 10.146, 4.233], [0.52, 10.275, 1.043], [0.865, 4.715, 7.695], [7.353, 2.613, 4.321], [0.536, 9.489, 7.047], [3.471, 8.481, 1.71], [4.201, 5.269, 7.658], [3.581, 5.487, 10.645], [7.24, 4.265, 0.749], [10.503, 1.842, 9.551], [4.846, 5.395, 3.061], [9.901, 7.086, 5.335], [3.516, 9.668, 9.045], [0.823, 7.644, 10.061], [7.173, 3.123, 8.029]], "Zn": [[9.514, 1.542, 6.766], [8.021, 10.408, 9.755], [2.155, 10.282, 4.195]]}}, "run_times": ["melt and quench on the learned potential PET-MAD-S 1.6 (with VASP's single points, to correct its pressure), 6 runs (97 to 102 atoms): 3,546 to 5,884 s each on 16 vCPUs (AMD EPYC, Intel Xeon).", "r²SCAN+rVV10 relaxation in VASP, 6 runs (97 to 102 atoms): 604 to 5,698 s each on 16 vCPUs (AMD EPYC, Intel Xeon).", "r²SCAN response to a field in VASP, 4 runs (97 to 102 atoms): 2,249 to 3,079 s each on 16 vCPUs (AMD EPYC).", "r²SCAN+rVV10 force constants in VASP, 4 runs (97 to 102 atoms): 1,363 to 1,967 s each on 16 vCPUs (AMD EPYC, Intel Xeon).", "r²SCAN+rVV10 elastic constants in VASP, 6 runs (97 to 102 atoms): 2,207 to 3,429 s each on 16 vCPUs (AMD EPYC, Intel Xeon).", "HSE06 levels in VASP, 4 runs (97 to 102 atoms): 203 to 402 s each on 16 vCPUs (AMD EPYC, Intel Xeon).", "r²SCAN optical spectrum in VASP, 4 runs (97 to 102 atoms): 2,016 to 2,369 s each on 16 vCPUs (AMD EPYC, Intel Xeon)."]}